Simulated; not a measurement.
{"formula": "NaCdIrCl6", "space_group": "P-31c", "property": "electric field gradients and quadrupole couplings", "method": {"name": "r²SCAN+rVV10", "program": "dft", "known_error": "These runs use's own PAW data, which differ from the ground state's."}, "notes": ["The gradients are for atoms at rest. Vzz is the tensor's principal value of largest size. A coupling is the size of eQVzz/h, for the isotope's tabulated quadrupole moment Q (Stone, IAEA, INDC(NDS)-0833, 2021).", "Spin–orbit coupling is left out, which can move the gradients at and beside Ir. In our tests it moved some heavy elements' by next to nothing, and Bi's in Bi₂Se₃ by over half.", "The remaining notes are on the crystal's structure and ground state.", "In our tests on compounds of Rh, Ir, Pd, Pt or Au with oxygen or a halogen, the gap in r²SCAN+rVV10 was typically 30 to 50% narrower than HSE06's, which may itself be too wide."], "values": {"sites": {"Na": {"Vzz_1e21_V_per_m2": -0.145, "asymmetry": 0.0, "isotope": "23Na", "quadrupole_coupling_size_MHz": 0.364, "highest_NQR_line_MHz": 0.182}, "Cd": {"Vzz_1e21_V_per_m2": 3.57, "asymmetry": 0.0}, "Ir": {"Vzz_1e21_V_per_m2": -0.16, "asymmetry": 0.0, "Vzz_axis": "along c", "isotope": "191Ir", "quadrupole_coupling_size_MHz": 3.15, "highest_NQR_line_MHz": 1.57}, "Cl": {"Vzz_1e21_V_per_m2": 17.4, "asymmetry": 0.76, "isotope": "35Cl", "quadrupole_coupling_size_MHz": 34.4, "highest_NQR_line_MHz": 18.8}}}, "structure": {"cell": {"a": 6.458, "c": 11.666}, "sites": [["Na", "2b", 0, 0, 0], ["Cd", "2c", "1/3", "2/3", 0.25], ["Ir", "2d", "2/3", "1/3", 0.25], ["Cl", "12i", 0.0324, 0.3738, 0.6333]], "relaxed_in": "r²SCAN+rVV10", "starting_structure": "a calculated one from the Alexandria database"}, "ground_state": {"method": "r²SCAN+rVV10", "program": "dft", "energy_above_hull_meV_per_atom": 13, "magnetic_order": "none"}, "notes_on_the_results": {"notes": ["By Löwdin's projections in the DFT code, Ir's d orbitals hold 7.64 electrons, and dxy + dx²−y² − (dxz + dyz)/2 − dz² is +0.01, with z along the axis of Vzz. These counts move charge from anions to cations, so they compare only between sites with like neighbours, and to about 0.03 electron. A positive imbalance makes Vzz more positive, but uneven p orbitals, which aren't counted, often outweigh it.", "The gradient at Ir is less sure than the known error says."]}, "run_times": {"this_property": ["r²SCAN+rVV10 single point with electric field gradients (18 atoms, 144 k-points): 50 s on 4 vCPUs (Intel Xeon).", "r²SCAN+rVV10 single point (18 atoms, 144 k-points): 11 s on 16 vCPUs (Intel Xeon).", "Together these used 6.3 vCPU-minutes."]}}